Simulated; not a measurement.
{"formula": "TlCoUS3", "space_group": "Cmcm", "property": "plasma frequency and Fermi velocity", "method": {"name": "r²SCAN", "program": "The DFT code and BoltzTraP2 26.3.1", "known_error": "In our tests on 28 metals, its plasma frequencies missed the measured ones by 13% in the median and were mostly too high, most of all in the magnets Fe and FeSn, at 1.7 and 2.6 times the measured."}, "notes": ["BoltzTraP2 interpolated the bands from 898 irreducible k-points. The sums over the Fermi surface are at 300 K, without spin–orbit coupling. The plasma frequency is Drude's, unscreened. All electrons are taken to have one mean free path λ, which isn't calculated. Correlations that make electrons heavier are left out.", "In reality an actinide's 5f bands are much changed by spin–orbit coupling and by correlation, which are left out, so these figures are only a rough guide wherever those bands reach the Fermi level.", "These are the figures of the magnetic order that is given, and can change much with that order.", "The remaining notes are on the crystal's structure and ground state.", "A partly filled 5f shell has several states in r²SCAN, and a calculation can end in one that is up to 0.1 eV per atom above the lowest, with another gap and another ranking of the magnetic orders.", "The ground state's moments on uranium are the spins alone, without the orbital moments that spin–orbit coupling brings. The real moments on uranium, and their order, may be quite different, or they may vanish.", "r²SCAN puts the filled 5f levels of uranium too high and the empty ones too low, which can close a gap, and then makes its magnetic order unreliable.", "Without a U, r²SCAN can turn an insulating sulfide or selenide with moments into a metal, as r²SCAN did GaV₄S₈ in our tests, though most such metals had no gap in HSE06 either.", "r²SCAN can give a metal moments that are too large, or that the real one lacks, and can choose the wrong order."], "caution": "Some of these results are doubtful; see the notes after them.", "structure": {"cell": {"a": 3.913, "b": 14.18, "c": 10.363}, "sites": [["Tl", "4c", 0, 0.2612, 0.25], ["Co", "4c", 0, 0.5428, 0.25], ["U", "4a", 0, 0, 0], ["S", "4c", 0, 0.9448, 0.25], ["S", "8f", 0, 0.3748, 0.5626]], "relaxed_in": "r²SCAN", "starting_structure": "a calculated one from the Open Quantum Materials Database"}, "values": {"plasma_frequency_eV": 1.55, "rms_fermi_velocity_1e5_m_per_s": 2.83, "resistivity_times_mean_free_path_1e-16_ohm_m2": 62.0, "lowest_plasma_frequency_eV": 0.23, "highest_plasma_frequency_eV": 1.97, "resistivity_times_mean_free_path_along_best_axis_1e-16_ohm_m2": 41.3, "resistivity_times_mean_free_path_along_worst_axis_1e-16_ohm_m2": null, "spin_polarisation_of_current_percent": 100}, "ground_state": {"method": "r²SCAN", "program": "dft", "energy_above_hull_meV_per_atom": 0, "magnetic_order": "ferrimagnetic", "kind_of_order_is_decided_in_this_method": false}, "notes_on_the_results": {"notes": ["Those differ slightly, which adds to the error of any difference between the runs, and can by itself fail a check.", "The plasma frequency is 1.97 eV along a, 1.80 along c and 0.23 along b, with a root mean square of 1.55.", "The resistivity times λ is 41.3 × 10⁻¹⁶ Ω m² along a, 42.1 along c and 2400 along b, with a harmonic mean of 62.0. A product of over 999 isn't given as a value, since it is only rough, and the k-mesh's noise can make it far too low.", "The mean plasma frequency is 0.00 eV for the spin of the positive moments and 1.55 eV for the spin of the negative moments, which add in squares. In these sums the two spins have 0.00 and 0.27 states per eV and atom. With one relaxation time, the current's spin polarisation is 100%, in favour of the spin of the negative moments.", "The remaining notes are on the crystal's structure and ground state.", "Against the structure on which the magnetic orders were first compared, the lowest one's relaxation shifts atoms by up to 0.06 Å.", "Spin–orbit coupling takes the ground state's density of states at the Fermi level from 0.26 to 0.54 per eV per atom. So large a change may come from a sharp peak, and is then unreliable."]}, "run_times": {"this_property": ["r²SCAN single point with band energies, 10 runs (12 atoms, 144 k-points, spin-polarised): from 19 s (bands at 66 k-points) to 74 s (bands at 449 k-points) on 16 vCPUs (Intel Xeon), summing to 7.7 min.", "r²SCAN single point with band energies, 8 runs (12 atoms, 144 k-points, spin-polarised): from 82 s (bands at 339 k-points) to 2.2 min (bands at 320 k-points) on 16 vCPUs (Intel Xeon), summing to 14 min.", "BoltzTraP2, band interpolation and Boltzmann transport, 4 runs (12 atoms, 6 bands): from 2 s (66 irreducible k-points) to 7 s (898 irreducible k-points) on 4 vCPUs (AMD EPYC), summing to 15 s.", "Together these used 5.9 vCPU-hours."]}}